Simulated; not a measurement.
{"formula": "C4H3Cl2NS", "space_group": "P2_1/c", "property": "effective masses", "method": {"name": "r²SCAN+rVV10 without spin–orbit coupling or phonons, as the bare bands' conductivity masses, averaged over each edge's carriers at 300 K", "program": "The DFT code and BoltzTraP2 26.3.1"}, "notes": ["A carrier's mass is the harmonic mean over directions.", "The distance to the next band is the least at one k-point, among the states within 0.1 eV of the edge.", "Values are capped at 50 mₑ. A heavier mass is only rough, and the interpolation's noise can make it far too light.", "Coordinates of k are in the reciprocal axes of the conventional cell.", "The remaining notes are on the crystal's structure and ground state.", "In a crystal of molecules, the gap in r²SCAN+rVV10 was typically 35 to 45% narrower than by G₀W₀ in our tests."], "caution": "Some of these results are doubtful; see the notes after them.", "values": {"electron_mass_mₑ": 2.1, "electron_masses_by_direction_mₑ": {"at 5° from the normal to the ab plane": 0.95, "at 5° from a": 2.9, "along b": "over 50"}, "electron_density_of_states_mass_mₑ": 3.1, "effective_density_of_conduction_states_at_300_K_per_cm3": 1.4e+20, "conduction_bottom_at": "zone-boundary point k = (0.5, 0, 0)", "distance_to_the_next_conduction_band_eV": 0.0, "hole_mass_mₑ": 3.6, "hole_masses_by_direction_mₑ": {"at 8° from [101]": 2.3, "at 29° from a": 2.6, "along b": 45}, "hole_density_of_states_mass_mₑ": 4.4, "effective_density_of_valence_states_at_300_K_per_cm3": 2.3e+20, "valence_top_at": "zone-boundary point k = (0.5, 0, 0)", "distance_to_the_next_valence_band_eV": 0.0}, "structure": {"cell": {"a": 4.104, "b": 16.857, "c": 8.937, "beta": 94}, "sites": [["C", "4e", -0.0212, 0.1336, 0.0192], ["C", "4e", 0.1897, 0.1481, 0.1565], ["C", "4e", 0.2965, 0.2194, 0.2143], ["C", "4e", 0.4856, 0.644, 0.1079], ["H", "4e", 0.106, 0.689, 0.5328], ["H", "4e", 0.229, 0.596, 0.4619], ["H", "4e", 0.2416, 0.2239, 0.6621], ["N", "4e", 0.5209, 0.717, 0.1517], ["S", "4e", 0.3276, 0.073, 0.2769], ["Cl", "4e", 0.1906, 0.0797, 0.8769], ["Cl", "4e", 0.2715, 0.6171, 0.9448]], "relaxed_in": "r²SCAN+rVV10", "starting_structure": "a measured one from the Crystallography Open Database"}, "ground_state": {"method": "r²SCAN+rVV10", "program": "dft", "energy_above_hull_meV_per_atom": 292, "magnetic_order": "none"}, "notes_on_the_results": {"notes": ["Electrons, whose edge lies at the zone-boundary point k = (0.5, 0, 0): 0.95 mₑ at 5° from the normal to the ab plane, 2.89 at 5° from a and 74 along b, with a harmonic mean of 2.12. Their density-of-states mass, with all bands and valleys, is 3.14 mₑ. At the edge's own wavevector, the next band lies 0.02 eV higher. Among the states within 0.1 eV of the edge, that vertical distance falls to zero.", "The remaining notes are on the crystal's structure and ground state.", "Its volume ends 7% smaller than in the measured structure from which it began. The calculation leaves out thermal and zero-point expansion."], "on_the_method": {"known_error": "We have no test on crystals of molecules or on bands as narrow as its holes', whose masses depend strongly on the functional, and whose real carriers often hop as small polarons."}}, "run_times": {"this_property": ["r²SCAN+rVV10 single point with band energies, 5 runs (44 atoms, 16 k-points): from 12 s (bands at 38 k-points) to 64 s (bands at 320 k-points) on 16 vCPUs, summing to 3.7 min.", "BoltzTraP2, band interpolation and Boltzmann transport (44 atoms, 6 bands, 342 irreducible k-points): 4 s on 4 vCPUs (AMD EPYC).", "Together these used 59 vCPU-minutes."]}}